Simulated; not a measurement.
{"formula": "MgZn4(Se2O4)(Se2O5)2(SeO3)2", "space_group": "P1", "property": "Bader charges", "method": {"name": "r²SCAN, with Bader's analysis of the density", "program": "our DFT code", "known_error": "In our tests on over 100 crystals, our DFT code's and VASP's mean charges of an element differed by 0.01 e in the median, and by about 0.3 e at most, in perchlorates, where our DFT code's match a calculation with all the electrons."}, "notes": ["Sites are numbered by element in the order of the structure's list, and are given only where an element's atoms differ by 0.05 e or more.", "A Bader charge is not an oxidation state: in a salt it's usually smaller, and in an alloy it also counts how the atoms share the space.", "Our own script averages the atoms' charges, and gives any maximum of the density on a bond between two like atoms of a non-metal or metalloid to those atoms.", "The remaining notes are on the crystal's structure and ground state.", "The gap of an oxide of Zn, Cd, In or tetravalent Sn in r²SCAN is often half the real one."], "caution": "The crystal's structure or ground state is in some doubt; see the notes after the results.", "values": {"mean_charges_e": {"Mg": 1.76, "Zn": 1.42, "Se": 1.95, "O": -1.15}, "charges_of_unlike_sites_e": {"Se1": 0.98, "Se2": 2.07, "Se3": 2.09, "Se4": 2.09, "Se5": 2.08, "Se6": 2.09, "Se7": 2.1, "Se8": 2.1, "O1": -1.22, "O2": -1.13, "O3": -1.22, "O4": -1.12, "O5": -1.04, "O6": -1.06, "O7": -1.26, "O8": -1.12, "O9": -1.15, "O10": -1.14, "O11": -1.16, "O12": -1.13, "O13": -1.15, "O14": -1.25, "O15": -1.15, "O16": -1.08, "O17": -1.15, "O18": -1.23, "O19": -1.15, "O20": -1.15}, "mean_basin_volumes_Å3": {"Mg": 5.0, "Zn": 9.7, "Se": 14.8, "O": 14.2}}, "structure": {"cell": {"a": 6.217, "b": 6.722, "c": 10.71, "alpha": 90.59, "beta": 93.72, "gamma": 91.48}, "sites": [["Mg", "1a", 0.004, 0.0026, 0.0017], ["Zn", "1a", 0.2932, 0.6881, 0.4338], ["Zn", "1a", 0.3807, 0.234, 0.9439], ["Zn", "1a", 0.8057, 0.6764, 0.3019], ["Zn", "1a", 0.8302, 0.2355, 0.8029], ["Se", "1a", 0.0418, 0.0819, 0.2634], ["Se", "1a", 0.0534, 0.5406, 0.0561], ["Se", "1a", 0.0623, 0.818, 0.7239], ["Se", "1a", 0.5078, 0.5831, 0.7247], ["Se", "1a", 0.5235, 0.312, 0.2439], ["Se", "1a", 0.5512, 0.8511, 0.0378], ["Se", "1a", 0.5434, 0.0703, 0.5515], ["Se", "1a", 0.9908, 0.3252, 0.5324], ["O", "1a", 0.0395, 0.3237, 0.9568], ["O", "1a", 0.0949, 0.8301, 0.3019], ["O", "1a", 0.0914, 0.0295, 0.8154], ["O", "1a", 0.1729, 0.8849, 0.5945], ["O", "1a", 0.2883, 0.2112, 0.3217], ["O", "1a", 0.2946, 0.6877, 0.8076], ["O", "1a", 0.3185, 0.9837, 0.0443], ["O", "1a", 0.3806, 0.4994, 0.5932], ["O", "1a", 0.4268, 0.3819, 0.1033], ["O", "1a", 0.5172, 0.5352, 0.3218], ["O", "1a", 0.5342, 0.3705, 0.8146], ["O", "1a", 0.5628, 0.8621, 0.4655], ["O", "1a", 0.6691, 0.8868, 0.1834], ["O", "1a", 0.6819, 0.0457, 0.9627], ["O", "1a", 0.6993, 0.0186, 0.6813], ["O", "1a", 0.7294, 0.2303, 0.4708], ["O", "1a", 0.889, 0.4687, 0.1676], ["O", "1a", 0.9095, 0.7088, 0.971], ["O", "1a", 0.9152, 0.4193, 0.6689], ["O", "1a", 0.9976, 0.5299, 0.442]], "relaxed_in": "r²SCAN", "starting_structure": "a calculated one from the Materials Project"}, "ground_state": {"method": "r²SCAN", "program": "our DFT code", "energy_above_hull_meV_per_atom": 96, "magnetic_order": "none"}, "notes_on_the_results": {"notes": ["The remaining notes are on the crystal's structure and ground state.", "Learned potentials relaxed some other structures of this formula and put them higher, and DFT didn't calculate them, so one may still be lower."]}, "run_times": {"this_property": ["Our DFT code, r²SCAN single point with Bader charges (33 atoms, 90 k-points): 68 s on 16 vCPUs (Intel Xeon)."]}}